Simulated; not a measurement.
{"formula": "ZnGeP2", "space_group": "I-42d", "property": "how the gap and the moments change with volume and pressure", "method": {"name": "a calculation under pressure, starting from the crystal as relaxed in vdW-DF-cx", "program": "VASP 6.6.1", "run_in": "vdW-DF-cx", "as_run": ["VASP calculated the response to pressure, in vdW-DF-cx."], "in_general": "The crystal is held at 2% less and more volume, or 1% if its gap is narrow, with its shape and atoms relaxed, in the ground state's own method and magnetic order. The gap is that method's own, and not a hybrid's. No slope counts where the two sides differ widely, as when another band edge or spin state takes over. Our DFT code or VASP gives each cell's forces, stress, moments and levels. Our DFT code relaxes the atoms, and our own scripts do so for VASP, whose stress they correct for its cutoff. They also choose the cells and take differences."}, "notes": ["These calculations were built for searches that have targets. A number that is said to meet or count for no target, or not to be judged, is one that we don't rely on."], "caution": "Some of these results are doubtful; see the notes after them.", "structure": {"cell": {"a": 5.441, "c": 10.725}, "sites": [["Zn", "4a", 0, 0, 0], ["Ge", "4b", 0, 0, 0.5], ["P", "8d", 0.2523, 0.25, 0.125]], "relaxed_in": "vdW-DF-cx", "starting_structure": "a measured one from the Crystallography Open Database"}, "values": {"gap's_slope_with_the_logarithm_of_the_volume_in_eV": null, "gap's_slope_with_pressure_in_meV_per_GPa": null, "least_direct_gap's_slope_with_the_logarithm_of_the_volume_in_eV": null, "growth_of_the_moments_for_1%_more_volume_in_%": null, "bulk_modulus_under_hydrostatic_pressure_in_GPa": 82}, "notes_on_the_results": {"notes": ["VASP calculated the response to pressure, in vdW-DF-cx.", "Under pressure: with 2% less and more volume (steps of 0.02 in ln V), and the shape and atoms relaxed, the pressure changes by +1.74 and −1.53 GPa, which is a bulk modulus of 81.7 GPa. Each 1% of volume changes a by 0.34% and c by 0.32%.", "The vdW-DF-cx gap changes by −28 meV when squeezed and by −5 meV when stretched. Those make no single slope, as the bottom of the conduction bands moves to another k-point when stretched. The squeezed side alone gives a dE/d ln V of 1.39 eV and the stretched side −0.25, and neither counts for a target.", "The least direct gap changes by −42 meV when squeezed and by −86 meV when stretched. Those make no single slope. The squeezed side alone gives a dE/d ln V of 2.12 eV and the stretched side −4.32, and neither counts for a target."]}, "run_times": {"this_calculation": ["The learned potential PET-OMat, finite-difference Hessian to precondition DFT's relaxation, 5 runs (8 atoms): 9 to 11 s each on 4 vCPUs (AMD EPYC), summing to 50 s.", "VASP, vdW-DF-cx relaxation in a fixed cell, 5 runs (8 atoms, 245 k-points): from 42 s (1 step) to 69 s (2 steps) on 16 vCPUs, summing to 4.3 min.", "VASP, vdW-DF-cx single point with band energies, 3 runs (8 atoms, 75 k-points): from 34 s (bands at 42 k-points) to 54 s (bands at 41 k-points) on 16 vCPUs (AMD EPYC), summing to 2.1 min.", "Together these used 1.8 vCPU-hours."]}}